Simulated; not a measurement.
{"formula": "KTlCo2Cl6", "space_group": "C2/c", "property": "relaxed structure and formation energy", "method": {"name": "r²SCAN+U+rVV10 (U = 2.3 eV on Co)", "program": "our DFT code", "known_error": "On oxides and halides with a U in our tests, it missed measured formation enthalpies by 0.03 eV per atom and volumes by 2% on average. Its competing phases and elements may have used any of our builds. Put on one zero, their energies agreed within 0.13 meV per atom in nine of ten, but about one magnetic run in fifty ended in another state."}, "notes": ["A learned potential took the relaxation's first steps, and DFT finished it. No distortion of lower symmetry was looked for, except any that an order of spins or orbitals brings, so the crystal may be unstable against one.", "The values with spin–orbit coupling rest on a further run, with no atom moved and the spins started along c. All the others leave it out. In our tests on six compounds, our DFT code and VASP differed by 0.01 eV per atom on average in the coupling's effect on the formation energy.", "The hull is built from a list of measured and predicted phases of these elements, in the same method. Most of those were relaxed by a learned potential and then loosely by DFT, which in a few left the potential's cell as it was.", "The energies of the metals with a U, and of O₂, F₂ and Cl₂, each have a shift that is fitted to measured formation enthalpies.", "A label such as Cl1 counts that element's sites, in the structure's order.", "The formation energy is relative to bcc K, hcp Tl, Co's fitted energy and Cl₂'s fitted energy.", "Our list of phases has no other structure of this formula, so none was compared.", "In our tests on five chlorides and bromides, the gap in r²SCAN with a U was up to 1.5 eV too narrow.", "r²SCAN+U+rVV10 can choose the wrong magnetic order, or give one to a crystal that really has none."], "caution": "Some of these results are doubtful; see the notes after them.", "values": {"formation_energy_eV_per_atom": -1.271, "energy_above_hull_meV_per_atom": 65, "band_gap_eV": 3.27, "gap_is_direct": false, "least_direct_gap_eV": 3.28, "density_g_per_cm3": 3.36, "volume_Å3_per_atom": 28.35, "magnetic_order": "antiferromagnetic", "kind_of_order_is_decided_in_this_method": true, "net_moment_μB_per_formula_unit": 0.0, "formation_energy_with_spin_orbit_eV_per_atom": -1.252, "band_gap_with_spin_orbit_eV": 3.25, "dimensions_of_bonding": 3, "is_polar": false, "nearest_neighbours_Å": {"Co–Cl": 2.23, "K–Cl": 2.97, "Tl–Cl": 3.15}, "neighbours": {"K": "6 Cl (2 at 2.97, 2 at 3.01 and 2 at 3.03 Å) [KCl₆ octahedron, angles 76 to 114°]", "Tl": "8 Cl at 3.15 to 3.56 Å", "Co": "4 Cl at 2.23 to 2.34 Å [CoCl₄ tetrahedron, angles 106 to 116°]", "Cl1": "1 Co at 2.25 Å, 2 K at 3.01 and 3.03 Å and 1 Tl at 3.18 Å", "Cl2": "1 Co at 2.23 Å, 1 K at 2.97 Å and 1 Tl at 3.15 Å", "Cl3": "2 Co at 2.33 and 2.34 Å (125° apart) and 2 Tl at 3.47 and 3.56 Å"}, "lowest_mixture_of_other_formulas": [{"formula": "KCoCl3", "space_group": "Pnma", "share_of_atoms": 0.5, "formation_energy_eV_per_atom": -1.556, "structure_is_by_analogy": true}, {"formula": "TlCoCl3", "space_group": "Pnma", "share_of_atoms": 0.5, "formation_energy_eV_per_atom": -1.117, "structure_is_by_analogy": true}], "energy_above_that_mixture_meV_per_atom": 65}, "structure": {"cell": {"a": 13.836, "b": 11.799, "c": 7.191, "beta": 104.99}, "sites": [["K", "4e", 0, 0.1045, 0.25], ["Tl", "4e", 0, 0.6847, 0.25], ["Co", "8f", 0.2146, 0.4119, 0.243], ["Cl", "8f", 0.1176, 0.0974, 0.6655], ["Cl", "8f", 0.1546, 0.2418, 0.1348], ["Cl", "8f", 0.1472, 0.4574, 0.5005]], "relaxed_in": "r²SCAN+U+rVV10 (U = 2.3 eV on Co)", "before_relaxation": {"source": "a calculated one from the Alexandria database", "space_group": "C2/c", "cell": {"a": 13.623, "b": 13.314, "c": 6.989, "beta": 100.74}, "sites": [["K", "4e", 0, 0.1033, 0.25], ["Tl", "4e", 0, 0.6962, 0.25], ["Co", "8f", 0.2127, 0.4193, 0.2687], ["Cl", "8f", 0.1205, 0.094, 0.6783], ["Cl", "8f", 0.1401, 0.2757, 0.1594], ["Cl", "8f", 0.1574, 0.4539, 0.555]]}}, "notes_on_the_results": {"notes": ["The crystal's relaxation moved far from the starting structure.", "Through its 8 Cl, Tl shares edges with 2 Tl and 4 Co, and corners with 4 Co. Through its 4 Cl, Co shares edges with 2 Tl, and corners with 2 Tl and 2 Co (Co–Cl–Co 125°). That count leaves out K.", "Occupations of the d shells' natural orbitals, out of 1 for each spin, with U = 2.3 eV on Co: Co, majority 1.00 × 4, 0.99 and minority 0.99 × 2, 0.12, 0.10, 0.09.", "The electrons with a U may settle in several states, and this is the lowest that a search found in this cell.", "The band gap is indirect, from a point near k = (0.19, 0.02, 0.25) to the zone-boundary point k = (0.5, 0.5, 0). The least direct gap lies at a point near k = (0.3, 0.02, 0.25). Here k is in the reciprocal axes of the conventional cell."]}, "run_times": {"relaxation_and_ground_state": ["The learned potential PET-OMat, first guess at the structure, which DFT may not use (20 atoms): 8 s on 4 vCPUs (AMD EPYC).", "Our DFT code, r²SCAN+U+rVV10 single point, 19 runs (spin-polarised): from 9 s (20 atoms, 18 k-points, light settings) to 36 s (40 atoms, 24 k-points, light settings) on 16 vCPUs (Intel Xeon), summing to 6.6 min.", "Our DFT code, r²SCAN+U+rVV10 single point, 3 runs (20 atoms, light settings): from 32 s (18 k-points) to 57 s (12 k-points, spin-polarised) on 4 vCPUs (Intel Xeon), summing to 2.2 min.", "Our DFT code, r²SCAN+U+rVV10 search for the lowest filling of the orbitals, 2 runs (20 atoms, 9 k-points, spin-polarised, light settings): 2.3 to 6.1 min each on 4 vCPUs (Intel Xeon).", "Our DFT code, r²SCAN+U+rVV10 relaxation, 4 runs (20 atoms, spin-polarised): from 16 s (18 k-points, 2 steps) to 65 s (24 k-points, 9 steps) on 16 vCPUs, summing to 2.5 min.", "Our DFT code, r²SCAN+U+rVV10 single point with band energies, 4 runs (20 atoms, spin-polarised): from 23 s (12 k-points, bands at 13 k-points) to 1.9 min (75 k-points, bands at 53 k-points) on 16 vCPUs (Intel Xeon), summing to 4.6 min.", "Our DFT code, r²SCAN+U+rVV10+SOC single point with band energies (20 atoms, 12 k-points, bands at 13 k-points): 26 s on 16 vCPUs (AMD EPYC).", "Together these used 4.5 vCPU-hours."]}}